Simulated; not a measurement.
{"formula": "AgBiPdSe3", "space_group": "P2_12_12_1", "property": "effective masses", "method": {"name": "r²SCAN+rVV10 without spin–orbit coupling or phonons, as the bare bands' conductivity masses, averaged over each edge's carriers at 300 K", "program": "The DFT code and BoltzTraP2 26.3.1", "known_error": "Without spin–orbit coupling, masses in compounds of Tl, Pb, Bi, Po or At can be far off, and in our tests on two lead chalcogenides were about four times the measured ones or more."}, "notes": ["A carrier's mass is the harmonic mean over directions.", "The distance to the next band is the least at one k-point, among the states within 0.1 eV of the edge.", "Spin–orbit coupling on its heavy atoms can change the masses markedly.", "Spin–orbit coupling splits a degenerate valence top, and can make the holes' density-of-states mass lighter.", "Coordinates of k are in the reciprocal axes of the conventional cell.", "The remaining notes are on the crystal's structure and ground state.", "r²SCAN+rVV10 puts Cu's and Ag's filled d levels too high, so such a compound's gap is typically 0.6 to 1.1 eV too narrow, and can close.", "With spin–orbit coupling a gap in r²SCAN+rVV10 is usually too narrow, so it needn't be nearer the real one than the gap without."], "caution": "The crystal's structure or ground state is in some doubt; see the notes after the results.", "structure": {"cell": {"a": 4.619, "b": 8.409, "c": 14.531}, "sites": [["Ag", "4a", 0.0409, 0.1836, 0.4483], ["Bi", "4a", 0.1005, 0.1765, 0.126], ["Pd", "4a", 0.0147, 0.595, 0.7432], ["Se", "4a", 0.187, 0.0982, 0.9165], ["Se", "4a", 0.2558, 0.3386, 0.7114], ["Se", "4a", 0.1799, 0.5606, 0.9012]], "relaxed_in": "r²SCAN+rVV10", "starting_structure": "a calculated one from the Open Quantum Materials Database"}, "values": {"electron_mass_mₑ": 0.51, "electron_masses_by_direction_mₑ": {"along c": 0.44, "along b": 0.45, "along a": 0.72}, "electron_density_of_states_mass_mₑ": 0.72, "effective_density_of_conduction_states_at_300_K_per_cm3": 1.5e+19, "conduction_bottom_at": "near k = (0.36, 0, 0)", "distance_to_the_next_conduction_band_eV": 0.34, "hole_mass_mₑ": 1.2, "hole_masses_by_direction_mₑ": {"along a": 1.0, "along c": 1.0, "along b": 2.0}, "hole_density_of_states_mass_mₑ": 3.8, "effective_density_of_valence_states_at_300_K_per_cm3": 1.9e+20, "valence_top_at": "zone-boundary point k = (0.5, 0.5, 0)", "distance_to_the_next_valence_band_eV": 0.0}, "ground_state": {"method": "r²SCAN+rVV10", "program": "dft", "energy_above_hull_meV_per_atom": 31, "magnetic_order": "none"}, "notes_on_the_results": {"notes": ["Two bands meet at the valence top, to within 5 meV.", "The remaining notes are on the crystal's structure and ground state.", "The crystal's relaxation moved far from the starting structure.", "The ground state's band edges weren't searched for again with spin–orbit coupling, so its gap with that may be too wide."]}, "run_times": {"this_property": ["r²SCAN+rVV10 single point with band energies, 7 runs (24 atoms, 48 k-points): from 12 s (bands at 1 k-point) to 3.3 min (bands at 320 k-points) on 16 vCPUs (AMD EPYC), summing to 12 min.", "BoltzTraP2, band interpolation and Boltzmann transport (24 atoms, 10 bands, 718 irreducible k-points): 26 s on 4 vCPUs (AMD EPYC).", "Together these used 3.3 vCPU-hours."]}}